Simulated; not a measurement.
{"formula": "Rb2SnAs2", "space_group": "Ibam", "property": "refractive index and optical absorption", "method": {"name": "r²SCAN+rVV10 by independent particles, moved to HSE06's gap, without excitons, local fields, phonons or spin–orbit coupling", "program": "dft", "known_error": "In our tests on 54 crystals with direct gaps over 1.2 eV, it missed the refractive index measured below the gap by 3% on average, while Abbe numbers were about a quarter too high, and absorption near the edge was often only half the measured."}, "notes": ["The onsets share the error of HSE06's gap. In our tests on 150 semiconductors to which it gave 1 to 4 eV, HSE06 missed the measured gap by 0.3 eV on average, and was up to about 1 eV too narrow in ionic ones.", "The remaining notes are on the crystal's structure and ground state.", "The gap in r²SCAN+rVV10 is typically 20 to 30% too narrow, by our tests."], "caution": "Some of these results are doubtful; see the notes after them.", "values": {"refractive_index_at_long_wavelengths": 2.54, "electronic_permittivity": 6.47, "refractive_index_at_589_nm": 3.1, "refractive_index_at_589_nm_by_polarisation": {"along a": 2.96, "along b": 3.05, "along c": 3.28}, "birefringence_at_long_wavelengths": 0.341, "birefringence_at_589_nm": 0.325, "abbe_number": null, "onset_of_direct_absorption_at_1_per_μm_eV": 1.96, "onset_above_band_gap_eV": 0.38, "onset_of_direct_absorption_at_10_per_μm_eV": 2.29, "direct_absorption_at_589_nm_per_μm": 4.0, "efficiency_of_an_ideal_solar_cell_0.5_μm_thick_by_direct_absorption_percent": 18.2}, "structure": {"cell": {"a": 7.422, "b": 14.014, "c": 6.904}, "sites": [["Rb", "8j", 0.1599, 0.3548, 0], ["Sn", "4a", 0, 0, 0.25], ["As", "8j", 0.1826, 0.104, 0]], "relaxed_in": "r²SCAN+rVV10", "starting_structure": "a measured one from the Crystallography Open Database"}, "ground_state": {"method": "r²SCAN+rVV10", "program": "dft", "energy_above_hull_meV_per_atom": 0, "magnetic_order": "none"}, "notes_on_the_results": {"notes": ["Every transition is moved up by 0.39 eV, which makes the least direct gap 1.87 eV, as in HSE06. The band gap in HSE06 is 1.58 eV, and without phonons nothing is absorbed between the two.", "The transition across r²SCAN+rVV10's least direct gap, at Γ, is forbidden or nearly so: its Kane energy 2|p|²/m is under 0.01 eV. The first transition at that point whose mean Kane energy is 1 eV or more lies 0.08 eV higher.", "The polarisations' onsets lie close together: their spread, from where one reaches 1 per μm to where all do, is 0.02 eV.", "Up to 9 eV, the mean ε₂, smoothed, has peaks of 11 at 3.6 eV and 9.6 at 4.9 eV.", "Light of 589 nm lies above the direct gap, so the index there is the real part of a complex one, which we haven't tested and which can change fast with the wavelength. The mean index rises by 0.0267 from 656 to 486 nm, for an Abbe number of 78.7, which doesn't count, since the crystal absorbs at or near those wavelengths.", "Sunlight (AM1.5G) offers 26.2 mA/cm² above the band gap of 1.58 eV, of which a film 500 nm thick on a mirror, with no reflection at its front, absorbs 15.6 by direct transitions. With only the radiative loss of a perfect absorber with that gap, a film's efficiency would be 18.2%.", "Spin–orbit coupling, which is left out, narrows the least direct gap by 0.08 eV, and may move the onsets by as much."]}, "run_times": {"this_property": ["HSE06 single point with band energies (10 atoms, 48 k-points, bands at 7 k-points): 33 s on 16 vCPUs (AMD EPYC).", "r²SCAN+rVV10 single point with independent-particle optics, 2 runs (10 atoms, 48 k-points): 38 s (1 k-point for the optics, 18 empty bands) and 5.8 min (62 empty bands) on 4 vCPUs (AMD EPYC).", "Together these used 35 vCPU-minutes."]}}